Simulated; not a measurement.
{"formula": "Ra2YbTaO6", "space_group": "Fm-3m", "property": "magnetic ordering temperature, exchange couplings and magnons", "method": {"name": "r²SCAN fit to collinear orders' energies, with a classical Monte Carlo", "program": "The DFT code and UppASD 6.0.2", "known_error": "Our tests had too few crystals with such spins to give its error."}, "notes": ["These values belong to the calculated collinear order, which may well not be the real one, and another order would have others.", "The Curie–Weiss temperature is much rougher than an ordering temperature, and can have the wrong sign where couplings compete.", "With the same couplings, quantum spins S would have mean-field and Curie–Weiss temperatures (S + 1)/S times as large as these classical ones.", "The remaining notes are on the crystal's structure and ground state.", "Nearly all the compounds of Ra from which the hull is built are copies of like elements' compounds, so a missing competing phase is likelier than usual.", "r²SCAN binds trivalent Yb too weakly, by about 0.6 eV for each Yb atom beyond its usual error, and divalent YbCl₂ by 0.4, in our tests against measurement. It also puts Yb's filled 4f levels too high, which narrows the gap of a compound of divalent Yb or closes it.", "Beside the open 4f shell of trivalent Ce, Eu or Yb, the gap in r²SCAN usually opens at the 4f levels, and was 4 to 8 times too narrow in our tests on five oxides.", "With spin–orbit coupling a gap in r²SCAN is usually too narrow, so it needn't be nearer the real one than the gap without.", "r²SCAN can choose the wrong magnetic order, or give one to a crystal that really has none."], "caution": "Some of these results are doubtful; see the notes after them.", "structure": {"cell": {"a": 8.484}, "sites": [["Ra", "8c", 0.25, 0.25, 0.25], ["Yb", "4a", 0, 0, 0], ["Ta", "4b", 0.5, 0.5, 0.5], ["O", "24e", 0.2635, 0, 0]], "relaxed_in": "r²SCAN", "starting_structure": "a guess, made by putting other elements into another crystal's structure, with its cell estimated from like compounds, by learned potentials and a fit to DFT's volumes"}, "values": {"curie_temperature_K": null}, "ground_state": {"method": "r²SCAN", "program": "dft", "energy_above_hull_meV_per_atom": 0, "magnetic_order": "ferromagnetic", "kind_of_order_is_decided_in_this_method": false}, "notes_on_the_results": {"notes": ["The fit is too poor for any of the figures below to be given as a value. Such a misfit comes from couplings of more than two spins, from orbitals that are filled differently in different orders, or from longer couplings than could be fitted.", "The couplings are from the energies of collinear orders, with the relaxed crystal held. 10 runs were made, in cells of up to 40 atoms, of which 1 is left out, for moments that changed their sizes or directions. The k-meshes have 32 to 64 points.", "They are fitted to E = −Σ J e·e over pairs of unit vectors, so a positive J favours parallel spins. There are 2 couplings, out to 8.5 Å, which take in those of longer bonds. Of the couplings, 1 is too small to tell from none, and taken as none. The fit misses the energies by 47 meV per spin, where those energies span 100 meV per spin. The spins are Yb 1.0 μB, by the orders' net moments. Spin–orbit coupling is left out, and the functional describes the f moments of Yb badly, so what follows may be far from the truth.", "The chief couplings in meV, each with the first atom's number of such neighbours: Yb–Yb −2.06 (12 at 6.00 Å).", "All of one atom's couplings add up to: Yb −24.7 meV.", "Cooled in UppASD, the model ends in a spiral or canted state, 16 meV per spin below this order. In that state the Yb–Yb pairs at 6.00 Å that are parallel in this order have a mean cosine of −0.33. The gain is under twice what the fit misses its own energies by, so it doesn't show which state is really lower.", "In a classical Monte Carlo (UppASD) the cooled state orders at 11 K, against 32 K in mean field. That state isn't the collinear order that was calculated. In one direction its order has next to no stiffness, since its layers or chains are hardly coupled or since couplings cancel, and a lone layer or chain of such spins never quite orders. So the Monte Carlo's figure is only an estimate: the temperature at which the order spreads across the finite sample that was simulated, or across one of its layers. Whether and where the real crystal orders would depend on its anisotropy and on quantum fluctuations, which are left out. The Curie–Weiss temperature is −96 K for these classical spins.", "The remaining notes are on the crystal's structure and ground state.", "The magnetic order is undecided, since the lowest states are too close to rank with confidence."]}, "run_times": {"this_property": ["r²SCAN single point, 4 runs (20 atoms, 64 k-points, spin-polarised): 2.1 to 3.4 min each on 4 vCPUs (Intel Xeon), summing to 11 min.", "r²SCAN single point, 6 runs (40 atoms, spin-polarised): from 2.2 min (32 k-points) to 14 min (36 k-points) on 16 vCPUs, summing to 34 min.", "UppASD, classical Heisenberg Monte Carlo temperature scan with the model's ground state (1 spin and 6 couplings per cell, supercells of some thousands of spins): 22 s on 16 vCPUs (Intel Xeon).", "Together these used 9.8 vCPU-hours."]}}